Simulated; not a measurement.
{"formula": "TlAgCa2Br6", "space_group": "R3", "property": "spin–orbit splittings at the band edges", "method": {"name": "r²SCAN with spin–orbit coupling", "program": "dft", "known_error": "In our tests on 11 semiconductors with no atom heavier than tellurium, r²SCAN's split-off energies were typically 5% under the measured ones (in Carrier and Wei, arXiv:cond-mat/0403409), while its gaps are usually too narrow, and its spin splittings have had only one test against measurement (Sakano et al., arXiv:1205.3005)."}, "notes": ["The bands, and so the gap, were made self-consistent with spin–orbit coupling, with no atom moved.", "Coordinates of k are in the reciprocal axes of the conventional cell.", "The remaining notes are on the crystal's structure and ground state.", "r²SCAN+rVV10 puts Cu's and Ag's filled d levels too high, so such a compound's gap is typically 1 to 2 eV too narrow, and can close.", "With spin–orbit coupling a gap in r²SCAN+rVV10 is usually too narrow, so it needn't be nearer the real one than the gap without."], "values": {"r²SCAN_gap_without_the_coupling_eV": 3.79, "r²SCAN_gap_with_the_coupling_eV": 3.6, "valence_top_at": "near k = (0, 0.25, 1.38)", "conduction_bottom_at": "near k = (0, 0.02, 1.48)", "valence_spin_splitting_meV": 60, "conduction_spin_splitting_meV": 7, "conduction_spin_splitting_coefficient_α_eV_Å": 0.18}, "structure": {"cell": {"a": 7.48, "c": 19.711}, "sites": [["Tl", "3a", 0, 0, 0], ["Ag", "3a", 0, 0, 0.4799], ["Ca", "3a", 0, 0, 0.282], ["Ca", "3a", 0, 0, 0.7924], ["Br", "9b", 0.0076, 0.3496, 0.5419], ["Br", "9b", 0.0127, 0.5998, 0.0442]], "relaxed_in": "r²SCAN+rVV10", "starting_structure": "a calculated one from the Alexandria database"}, "ground_state": {"method": "r²SCAN+rVV10", "program": "dft", "energy_above_hull_meV_per_atom": 51, "magnetic_order": "none"}, "notes_on_the_results": {"notes": ["Without the coupling, neither edge is a threefold level that lies clear of the other bands, so no split-off energy is given.", "Spins at the valence edge: the band's two branches lie 60 meV apart. The edge is a valley away from the k-points at which time reversal makes them meet, so it has no linear coefficient. Of such points the band comes nearest to the edge at the zone-boundary point k = (0, 0.5, 1), 61 meV lower, near which its branches part by 2αk, with α of 0.19 eV Å roughly along [1 3 0], 0.08 roughly along [1 2 −3], and next to nothing at right angles to both.", "Spins at the conduction edge: the band's two branches lie 7.3 meV apart. The edge lies 0.021 Å⁻¹ from the zone-boundary point k = (0, 0, 1.5), where time reversal makes them meet, and 1.3 meV lower than the band there. Near that point they part by 2αk, with a linear coefficient α of 0.18 eV Å across [0 0 1] and next to nothing along it. The spins circle round the point at right angles to k, in Rashba's pattern. Their component along any one axis makes up at most 49% of their squared length, with each direction of k weighted by its splitting squared. Rashba's pattern makes up 97% of the spins' squared length, with the same weights."]}, "run_times": {"this_property": ["r²SCAN single point, 2 runs (10 atoms): 8 s (3×3×3 k-mesh) and 14 s (5×5×5 k-mesh) on 4 vCPUs (Intel Xeon).", "r²SCAN single point with band energies, 3 runs (10 atoms, 3×3×3 k-mesh): from 14 s (bands at 18 k-points) to 22 s (bands at 52 k-points) on 4 vCPUs (Intel Xeon), summing to 55 s.", "r²SCAN+SOC single point with band energies (10 atoms, 3×3×3 k-mesh, with a search for the band edges over many further k-points): 12 s on 16 vCPUs (AMD EPYC).", "Together these used 8.3 vCPU-minutes."]}}